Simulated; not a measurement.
{"formula": "Y2(CN2)3", "space_group": "R-3c", "property": "point defect", "of": {"defect": "O on N's site"}, "method": {"name": "HSE06 supercell at one k-point, with the atoms held where r²SCAN left them after a search in PBEsol, and corrected for its size", "program": "VASP 6.6.1, with our DFT code for the band gap and the permittivities, and pydefect 0.10.1 for the correction"}, "notes": ["Charges from +1 to −1 were calculated, in a supercell of 66 atoms whose images lie 10.6 Å apart. There, at one mean-value k-point, away from Γ, VASP relaxed eleven defect structures with PBEsol, and then, with r²SCAN, the best at each charge that the defect held. A relaxation stops, often at its first step in the second functional, once it is predicted to gain under 4 meV more in the first or 8 meV in the second, and that gain is counted. One that runs out of steps may have up to 50 meV left. The size correction (after Kumagai and Oba) uses a static permittivity of 6.0 to 12.7 by axis.", "Only the nearest neighbours are listed, so longer bonds may be left out.", "The remaining notes are on the crystal's structure and ground state.", "The gap in r²SCAN is typically 20 to 30% too narrow, by our tests."], "caution": "Some of these results are doubtful; see the notes after them.", "values": {"host_band_gap_eV": 5.22, "stable_charges": [1, -1], "transition_levels": [{"charges": "+1/-1", "above_valence_band_eV": 3.38, "below_conduction_band_eV": 1.85}]}, "structure": {"cell": {"a": 6.451, "c": 29.738}, "sites": [["Y", "12c", 0, 0, 0.1635], ["C", "18e", 0.2926, 0, 0.25], ["N", "36f", 0.0065, 0.4143, 0.9553]], "relaxed_in": "r²SCAN", "starting_structure": "a calculated one from the Materials Project"}, "ground_state": {"method": "r²SCAN", "program": "our DFT code", "energy_above_hull_meV_per_atom": 7, "magnetic_order": "none"}, "notes_on_the_results": {"notes": ["VASP then ran HSE06 on three of the defect's structures and on the perfect cell, with the atoms held. Those are the states that were stable in r²SCAN or might become so, and the hybrid hasn't tested any other charge. The valence-band top is the perfect cell's highest level, moved by r²SCAN's step from its k-point to the true top, and the gap of 5.2 eV is HSE06's by our DFT code.", "As the Fermi level rises through the gap, the defect's charge goes from +1 to −1. (+1/−1) lies 3.38 eV above the valence-band top and 1.85 eV below the conduction-band bottom. It takes more than one electron at once (negative U), and there the charge 0 lies 0.29 eV higher.", "Counting from the valence-band top, the study from r²SCAN's energies, in the same gap, has (+1/−1) at 3.23 eV.", "At a charge of +1, it has 1 C at 1.22 Å, where N had 1 C at 1.22 Å. At a charge of −1, it has 2 Y at 2.03 Å, where N had 1 C at 1.22 Å (of which 1 C is now 2.56 Å away), and lies 0.6 Å off the site, and one C atom has moved 1.3 Å off its site.", "HSE06 often makes so wide a gap too narrow, by a few tenths of an eV or, in the widest, by over 2 eV, so levels may lie further from one edge or both than is given, and one just inside the true gap may be missed.", "The remaining notes are on the crystal's structure and ground state.", "The crystal lies 7 meV per atom above another structure of this formula, one built by analogy with a form of Tm₂C₃N₆, in space group C2/m."], "on_the_method": {"known_error": "Twenty donors' levels were 0.13 eV from measured ones on average, but the eight deeper than 0.1 eV were 0.3 off and the worst 1.2."}}, "run_times": {"this_property": ["Our DFT code, r²SCAN single point (22 atoms, 36 k-points): 7 s on 4 vCPUs (AMD EPYC).", "Our DFT code, HSE06 single point with band energies (22 atoms, 25 k-points, bands at 4 k-points): 77 s on 16 vCPUs (AMD EPYC).", "Our DFT code, r²SCAN single point with band energies (22 atoms, 64 k-points, bands at 4 k-points): 10 s on 4 vCPUs (AMD EPYC).", "Our DFT code, r²SCAN DFPT Γ-point phonons, permittivity and Born charges with their ground state (22 atoms, 36 k-points, further k-points of its own for the field's response): 47 s on 16 vCPUs (Intel Xeon).", "pydefect, finite-size charge corrections, 12 runs: 2 to 3 s each on 4 vCPUs, summing to 25 s.", "Its runs, timed or not, include those on the perfect crystal, and the semilocal search for the defect's structures."]}}